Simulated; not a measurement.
{"formula": "MgTi3N", "space_group": "Cmcm", "property": "relaxed structure and formation energy", "method": {"name": "r²SCAN", "program": "dft", "known_error": "On compounds other than oxides and halides in our tests, it missed measured formation enthalpies by 0.06 eV per atom and volumes by 1.6% on average. Its competing phases and elements may have used any of our builds. Put on one zero, their energies agreed within 0.13 meV per atom in nine of ten, but about one magnetic run in fifty ended in another state."}, "notes": ["A learned potential took the relaxation's first steps, and DFT finished it. No distortion of lower symmetry was looked for, except any that an order of spins or orbitals brings, so the crystal may be unstable against one.", "The hull is built from a list of measured and predicted phases of these elements, in the same method. Most of those were relaxed by a learned potential and then loosely by DFT, which in a few left the potential's cell as it was.", "In our tests the cohesive energies of 22 transition metals missed by 0.4 eV per atom on average, and a compound carries its elements' errors in proportion.", "The states at the Fermi level are averaged over about 0.1 eV.", "A label such as Ti1 counts that element's sites, in the structure's order.", "The formation energy is relative to hcp Mg, ω-Ti (lower in r²SCAN than its usual form) and N₂ molecules.", "Our list of phases has no other structure of this formula, so none was compared."], "values": {"formation_energy_eV_per_atom": -0.766, "energy_above_hull_meV_per_atom": 108, "cohesive_energy_eV_per_atom": 4.88, "band_gap_eV": 0.0, "states_at_fermi_level_per_eV_per_atom": 0.58, "unenhanced_sommerfeld_coefficient_mJ_per_K2_per_mol_of_atoms": 1.36, "density_g_per_cm3": 4.01, "volume_Å3_per_atom": 15.07, "magnetic_order": "none", "dimensions_of_bonding": 3, "is_polar": false, "nearest_neighbours_Å": {"Ti–N": 2.04, "Mg–Ti": 2.8}, "neighbours": {"Mg": "9 Ti at 2.80 to 3.22 Å and 2 Mg at 3.04 Å", "Ti1": "2 N at 2.14 Å (167° apart), 10 Ti (4 at 2.90, 4 at 3.01 and 2 at 3.04 Å) and 3 Mg (2 at 3.02 and 1 at 3.22 Å)", "Ti2": "2 N at 2.04 Å (97° apart), 7 Ti at 2.71 to 3.04 Å and 3 Mg (1 at 2.80 and 2 at 2.93 Å)", "N": "6 Ti (4 at 2.04 and 2 at 2.14 Å) [NTi₆ octahedron, angles 83 to 97°]"}, "lowest_mixture_of_other_formulas": [{"formula": "Ti2N", "space_group": "P4_2/mnm", "share_of_atoms": 0.6, "formation_energy_eV_per_atom": -1.458, "structure_is_from": "the Materials Project"}, {"formula": "Mg", "share_of_atoms": 0.2}, {"formula": "Ti", "share_of_atoms": 0.2}], "energy_above_that_mixture_meV_per_atom": 108}, "structure": {"cell": {"a": 3.044, "b": 11.653, "c": 8.499}, "sites": [["Mg", "4c", 0, 0.2552, 0.25], ["Ti", "4c", 0, 0.9787, 0.25], ["Ti", "8f", 0, 0.3856, 0.5273], ["N", "4a", 0, 0, 0]], "relaxed_in": "r²SCAN", "before_relaxation": {"source": "a calculated one from the Alexandria database", "space_group": "Cmcm", "cell": {"a": 3.055, "b": 11.701, "c": 8.543}, "sites": [["Mg", "4c", 0, 0.2549, 0.25], ["Ti", "4c", 0, 0.9792, 0.25], ["Ti", "8f", 0, 0.3854, 0.5267], ["N", "4a", 0, 0, 0]]}}, "notes_on_the_results": {"notes": ["The relaxed crystal is itself among the listed phases, one built by analogy with a form of Ti₃ZnN.", "No lower state came from starting with parallel or opposed spins."]}, "run_times": {"relaxation_and_ground_state": ["The learned potential PET-MAD, first guess at the structure, which DFT may not use (10 atoms): 13 s on 4 vCPUs (AMD EPYC).", "r²SCAN single point, 9 runs (10 atoms): from 11 s (240 k-points, light settings) to 46 s (240 k-points, spin-polarised, light settings) on 4 vCPUs, summing to 3.4 min.", "r²SCAN single point, 3 runs (spin-polarised, light settings): from 9 s to 12 s (both of those: 20 atoms, 120 k-points) on 16 vCPUs (AMD EPYC), summing to 31 s.", "r²SCAN relaxation (10 atoms, 288 k-points, 6 steps): 13 s on 16 vCPUs (AMD EPYC).", "r²SCAN single point with band energies (10 atoms, 320 k-points, bands at 273 k-points): 8 s on 16 vCPUs (AMD EPYC).", "Together these used 28 vCPU-minutes."]}}